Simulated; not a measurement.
{"formula": "Np3Se4", "space_group": "I-43d", "property": "relaxed structure and formation energy", "method": {"name": "r²SCAN", "program": "dft", "known_error": "On compounds of Pa to Cm in our tests, with or without rVV10, it missed over 50 measured formation enthalpies by 0.07 to 0.08 eV per atom and 147 volumes by 2.2% on average."}, "notes": ["A learned potential took the relaxation's first steps, and DFT finished it. No distortion of lower symmetry was looked for, except any that an order of spins or orbitals brings, so the crystal may be unstable against one.", "The values with spin–orbit coupling rest on a further run, with no atom moved and the spins started along c. All the others leave it out. With Pa to Cm we haven't tested the coupling's effect on the formation energy against measurement, and it can differ much between functionals and between programs.", "The hull is built from a list of measured and predicted phases of these elements, in the same method. Most of those were relaxed by a learned potential and then loosely by DFT, which in a few left the potential's cell as it was.", "In our tests the cohesive energies of Th to Cm missed by up to 1 eV per atom.", "The states at the Fermi level are averaged over about 0.1 eV.", "The formation energy is relative to α-Np and trigonal Se.", "Our list of phases has no other structure of this formula, so none was compared.", "A partly filled 5f shell has several states in r²SCAN, and a calculation can end in one that is up to 0.1 eV per atom above the lowest, with another gap and another ranking of the magnetic orders. In our tests, r²SCAN's volumes for metals with moments on uranium, plutonium or americium ran from 6% too small to 15% too large.", "The moments on neptunium are the spins alone, without the orbital moment, which opposes the spin and is usually as large or larger. The real moments on neptunium, and their order, may be quite different, and in many such metals they vanish.", "Neptunium has no stable isotope, so this crystal is radioactive.", "DFT can miss strong correlation in the 5f bands of neptunium, so the real states at the Fermi level may be quite different.", "r²SCAN can give a metal moments that are too large, or that the real one lacks, and can choose the wrong order."], "caution": "Some of these results are doubtful; see the notes after them.", "structure": {"cell": {"a": 8.887}, "sites": [["Np", "12a", 0.375, 0, 0.25], ["Se", "16c", 0.0747, 0.0747, 0.0747]], "relaxed_in": "r²SCAN", "before_relaxation": {"source": "a measured one from the Crystallography Open Database", "space_group": "I-43d", "cell": {"a": 8.826}, "sites": [["Np", "12a", 0.375, 0, 0.25], ["Se", "16c", 0.083, 0.083, 0.083]]}}, "values": {"formation_energy_eV_per_atom": -1.904, "energy_above_hull_meV_per_atom": 16, "cohesive_energy_eV_per_atom": 5.22, "band_gap_eV": 0.0, "states_at_fermi_level_per_eV_per_atom": 0.45, "unenhanced_sommerfeld_coefficient_mJ_per_K2_per_mol_of_atoms": 1.07, "density_g_per_cm3": 9.72, "volume_Å3_per_atom": 25.06, "magnetic_order": "ferromagnetic", "kind_of_order_is_decided_in_this_method": false, "net_moment_μB_per_formula_unit": 13.0, "formation_energy_with_spin_orbit_eV_per_atom": -1.804, "band_gap_with_spin_orbit_eV": 0.0, "states_at_fermi_level_with_spin_orbit_per_eV_per_atom": 0.45, "dimensions_of_bonding": 3, "is_polar": false, "nearest_neighbours_Å": {"Np–Se": 2.99}, "neighbours": {"Np": "8 Se (4 at 2.99 and 4 at 3.16 Å)", "Se": "6 Np (3 at 2.99 and 3 at 3.16 Å)"}, "lowest_mixture_of_other_formulas": [{"formula": "Np2Se3", "space_group": "Pnma", "share_of_atoms": 0.714, "formation_energy_eV_per_atom": -1.964, "structure_is_by_analogy": true}, {"formula": "NpSe", "space_group": "Fm-3m", "share_of_atoms": 0.286, "formation_energy_eV_per_atom": -1.807, "structure_is_from": "the Materials Project"}], "energy_above_that_mixture_meV_per_atom": 16}, "measured": ["Measured at an unlisted temperature: a = 8.826 Å (Mitchell and Lam, Journal of Nuclear Materials 39, 219, 1971; COD 1538879). The relaxed volume is 2.1% larger. In the measured cell, the relaxed fractional coordinates put every atom within 0.13 Å of its measured place.", "Measured: volume 24.56 Å³/atom (diffraction)."], "notes_on_the_results": {"notes": ["Through its 8 Se, Np shares faces with 8 Np, edges with 4 Np, and corners with 8 Np.", "The relaxed crystal is itself among the listed phases, one from the Materials Project, and the Materials Project or the COD lists a sample in its space group.", "The magnetic order is undecided, since an order that lay near or below parallel spins in rougher runs has no final run on this structure.", "Relaxing the crystal in its magnetic order failed or led to another order, so its structure is not its own minimum.", "A distortion to a lower symmetry shifts atoms by up to 0.06 Å, which is averaged out in the structure that is given. Before that averaging, 1/3 of Np has 8 Se at 2.96 to 3.23 Å, 1/3 has 8 Se at 2.96 to 3.22 Å and 1/3 has 8 Se at 2.97 to 3.19 Å."]}, "run_times": {"relaxation_and_ground_state": ["r²SCAN single point, 4 runs (14 atoms, spin-polarised): from 60 s (3×3×3 k-mesh) to 2.8 min (5×5×5 k-mesh, light settings) on 4 vCPUs (AMD EPYC), summing to 7.8 min.", "r²SCAN single point, 10 runs (spin-polarised): from 84 s (14 atoms, 7×7×7 k-mesh) to 22 min (14 atoms, 5×5×5 k-mesh, light settings) on 16 vCPUs (AMD EPYC), summing to 80 min.", "r²SCAN single point, 4 runs (spin-polarised): from 18 min (14 atoms, 256 k-points) to 77 min (28 atoms, 128 k-points) on 32 vCPUs, summing to 3.1 h.", "r²SCAN relaxation, 2 runs (14 atoms, 5×5×5 k-mesh, spin-polarised): 2.1 min (6 steps) and 90 min (12 steps) on 16 vCPUs (AMD EPYC).", "r²SCAN relaxation, 3 runs (spin-polarised): from 52 min (14 atoms, 256 k-points, 3 steps) to 3.5 h (28 atoms, 63 k-points, 7 steps) on 32 vCPUs, summing to 5.7 h.", "r²SCAN single point, with its SCF unconverged, 4 runs (spin-polarised): from 10 min (14 atoms, 256 k-points) to 36 min (28 atoms, 128 k-points) on 16 vCPUs (AMD EPYC), summing to 80 min.", "r²SCAN relaxation, with its SCF unconverged, 7 runs (spin-polarised): from 5.3 min (14 atoms, 105 k-points) to 45 min (14 atoms, 105 k-points, 2 steps) on 16 vCPUs (AMD EPYC), summing to 1.7 h.", "r²SCAN single point with band energies, with its SCF unconverged, 4 runs (14 atoms, 256 k-points, spin-polarised): from 10 min to 19 min (both of those: bands at 16 k-points) on 16 vCPUs (AMD EPYC), summing to 57 min.", "r²SCAN single point with band energies, 2 runs (14 atoms, 256 k-points, spin-polarised): 23 min (bands at 16 k-points) and 28 min (bands at 173 k-points) on 32 vCPUs (AMD EPYC).", "r²SCAN single point with density of states (14 atoms, 60 k-points, 480-point k-mesh for the density of states, spin-polarised): 11 min on 16 vCPUs (AMD EPYC).", "r²SCAN+SOC single point with density of states, with its SCF unconverged (14 atoms, 60 k-points, 480-point k-mesh for the density of states): 28 min on 16 vCPUs (AMD EPYC).", "r²SCAN+SOC single point with density of states (14 atoms, 60 k-points, 480-point k-mesh for the density of states): 4.0 h on 32 vCPUs (AMD EPYC).", "Together these used 557 vCPU-hours."]}}